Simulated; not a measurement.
{"formula": "Sc2RhCuIn4", "space_group": "Amm2", "property": "plasma frequency and Fermi velocity", "method": {"name": "r²SCAN", "program": "The DFT code and BoltzTraP2 26.3.1", "known_error": "In our tests on 28 metals, its plasma frequencies missed the measured ones by 13% in the median and were mostly too high, most of all in the magnets Fe and FeSn, at 1.7 and 2.6 times the measured."}, "notes": ["BoltzTraP2 interpolated the bands from 630 irreducible k-points. The sums over the Fermi surface are at 300 K, without spin–orbit coupling. The plasma frequency is Drude's, unscreened. All electrons are taken to have one mean free path λ, which isn't calculated. Correlations that make electrons heavier are left out."], "structure": {"cell": {"a": 7.336, "b": 4.263, "c": 10.171}, "sites": [["Sc", "2a", 0, 0, 0], ["Sc", "2b", 0.5, 0, 0.143], ["Rh", "2a", 0, 0, 0.2811], ["Cu", "2b", 0.5, 0, 0.8595], ["In", "4c", 0.2054, 0, 0.7081], ["In", "4c", 0.3006, 0, 0.4322]], "relaxed_in": "r²SCAN", "starting_structure": "a calculated one from the Open Quantum Materials Database"}, "values": {"plasma_frequency_eV": 3.52, "rms_fermi_velocity_1e5_m_per_s": 4.86, "resistivity_times_mean_free_path_1e-16_ohm_m2": 20.5, "lowest_plasma_frequency_eV": 2.57, "highest_plasma_frequency_eV": 4.36, "resistivity_times_mean_free_path_along_best_axis_1e-16_ohm_m2": 13.7, "resistivity_times_mean_free_path_along_worst_axis_1e-16_ohm_m2": 35.8}, "ground_state": {"method": "r²SCAN", "program": "dft", "energy_above_hull_meV_per_atom": 43, "magnetic_order": "none"}, "notes_on_the_results": {"notes": ["The plasma frequency is 4.36 eV along b, 3.40 along c and 2.57 along a, with a root mean square of 3.52. On their own k-mesh, these sums have 0.40 states per eV and atom at the Fermi level.", "The resistivity times λ is 13.7 × 10⁻¹⁶ Ω m² along b, 21.8 along c and 35.8 along a, with a harmonic mean of 20.5."]}, "run_times": {"this_property": ["r²SCAN single point with band energies (8 atoms, 288 k-points, bands at 102 k-points): 33 s on 4 vCPUs (AMD EPYC).", "r²SCAN single point with band energies, 4 runs (8 atoms, 288 k-points): from 15 s (bands at 228 k-points) to 25 s (bands at 630 k-points) on 16 vCPUs (AMD EPYC), summing to 85 s.", "BoltzTraP2, band interpolation and Boltzmann transport, 3 runs (8 atoms, 6 bands): from 4 s (102 irreducible k-points) to 7 s (630 irreducible k-points) on 4 vCPUs (AMD EPYC), summing to 15 s.", "Together these used 26 vCPU-minutes."]}}